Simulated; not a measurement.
{"formula": "AgZnVO4", "space_group": "I-4", "property": "Pockels effect", "method": {"name": "r²SCAN perturbation theory for χ⁽²⁾, the Raman tensors, the Born charges and the vibrations at Γ, in a clamped cell at 0 K and at low optical frequency", "program": "The DFT code, with our own scripts for combining those by Veithen, Gonze and Ghosez's formula", "known_error": "In our tests on ten bulk crystals with gaps over 1.5 eV in r²SCAN, a main entry was typically 16% from the measured one and 0.6 to 1.3 times it, but three or four times off against films of AlN and GaN, and other entries were rougher."}, "notes": ["r is in Voigt's notation, with x, y and z along a, b and c. Symmetry gives the entries that aren't listed, and all change sign in the inverted crystal.", "Each largest value is over all polarisations of the light and directions of the field. The field's sense, which isn't given, is the one that makes r positive, and its parts' signs follow that.", "A field E changes the refractive index n by −n³rE/2.", "r²SCAN can make the gap of an oxide of Zn far too narrow and the electrons' response too large, as in our tests it made ZnO's d₃₃ three times what Zu et al. (arXiv:2304.14532) measured.", "The remaining notes are on the crystal's structure and ground state.", "r²SCAN puts Cu's and Ag's filled d levels too high, so such a compound's gap is typically 0.8 to 1.5 eV too narrow, and can close."], "values": {"largest_r_pm_per_V": 3.76, "largest_n3r_pm_per_V": 28.3, "largest_n3r_over_the_permittivity_along_the_field_pm_per_V": 3.52, "of_the_largest_r": {"light_polarised": "at θ = 69° from z and φ = 18° from x", "field": "at θ = 30° from z and φ = 59° from x", "electrons_part_pm_per_V": 0.79, "ions_part_pm_per_V": 2.98, "clamped_permittivity_along_the_field": 9.04, "vibrations_that_give_most": [{"frequency_cm-1": 64, "part_pm_per_V": 1.75, "kinetic_energy": "61% on Ag and 21% on Zn"}, {"frequency_cm-1": 205, "part_pm_per_V": 0.98, "kinetic_energy": "49% on Zn, 36% on O and 14% on V"}]}, "of_the_largest_n3r": {"light_polarised": "at θ = 61° from z and φ = 18° from x", "field": "at θ = 40° from z and φ = 59° from x", "refractive_index": 1.964, "r_pm_per_V": 3.74, "electrons_part_pm_per_V": 1.06, "ions_part_pm_per_V": 2.67, "vibrations_that_give_most": [{"frequency_cm-1": 64, "part_pm_per_V": 1.36, "kinetic_energy": "61% on Ag and 21% on Zn"}, {"frequency_cm-1": 205, "part_pm_per_V": 0.77, "kinetic_energy": "49% on Zn, 36% on O and 14% on V"}]}, "of_the_largest_n3r_over_the_permittivity": {"light_polarised": "at θ = 51° from z and φ = 18° from x", "field": "at θ = 65° from z and φ = 59° from x", "refractive_index": 1.979, "r_pm_per_V": 3.47, "electrons_part_pm_per_V": 1.49, "ions_part_pm_per_V": 1.98, "clamped_permittivity_along_the_field": 7.64, "vibrations_that_give_most": [{"frequency_cm-1": 64, "part_pm_per_V": 0.61, "kinetic_energy": "61% on Ag and 21% on Zn"}, {"frequency_cm-1": 86, "part_pm_per_V": 0.46, "kinetic_energy": "46% on Ag, 35% on O and 13% on V"}]}, "r_pm_per_V": {"r13": 2.98, "r41": 2.78, "r63": 2.23, "r51": 0.64}, "electrons_parts_pm_per_V": {"r13": -1.16, "r41": 1.89, "r63": 2.08, "r51": -1.05}, "ions_parts_pm_per_V": {"r13": 4.14, "r41": 0.89, "r63": 0.15, "r51": 1.7}, "refractive_indices_for_light_polarised": {"across c": 1.943, "along c": 2.038}}, "structure": {"cell": {"a": 5.113, "c": 8.162}, "sites": [["Ag", "2a", 0, 0, 0], ["Zn", "2b", 0, 0, 0.5], ["V", "2c", 0, 0.5, 0.25], ["O", "8g", 0.1582, 0.2746, 0.3704]], "relaxed_in": "r²SCAN", "starting_structure": "a calculated one from the Alexandria database"}, "ground_state": {"method": "r²SCAN", "program": "dft", "energy_above_hull_meV_per_atom": 19, "magnetic_order": "none"}, "notes_on_the_results": {"notes": ["The electrons' response keeps r²SCAN's own gap, which is about 2.6 eV on its k-mesh, though a mesh can miss the band edges. The cell is clamped, as above its acoustic resonances, so the part that a piezoelectric strain adds is left out."]}, "run_times": {"this_property": ["r²SCAN DFPT Raman tensors and χ⁽²⁾ with their ground state (7 atoms, 5×5×5 k-mesh, further k-points of its own for the field's response): 23 s on 16 vCPUs (AMD EPYC).", "r²SCAN DFPT Γ-point phonons, permittivity and Born charges with their ground state (7 atoms, 128 k-points, further k-points of its own for the field's response): 17 s on 16 vCPUs (AMD EPYC).", "Together these used 11 vCPU-minutes."]}}